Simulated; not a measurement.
{"material": "amorphous SiO₂/largely crystalline HfO₂ with an oxide layer of 50% B and 50% La", "family": "dipole layers between amorphous silica and largely crystalline hafnia", "design": {"dopant": "B", "codopant": "La", "share": 50}, "added_cations_1e14_per_cm2": {"B": 3.63, "La": 3.63}, "method": "Learned potentials made this structure. NEP89 quenched the two films, and PET-MAD relaxed them, and then, with every mass set to 25 u, melted the middle of the stack at 5000 K, held it at 3200 K for 4.5 ps, cooled it to 1400 K in 9 ps and then to 100 K, and relaxed it. r²SCAN at 500 eV (PAW, Γ point, dipole correction) then relaxed it for up to 12 steps, towards 0.12 eV/Å. Atoms tagged 0 stayed where the potentials put them, and those tagged 2 moved as one body. The undoped stacks' and crystalline oxides' values were calculated beforehand in the DFT code, with the same PAW files. A threshold shift is the vacuum step of a blank, which is the same stack with a layer of HfO₂, less this stack's.", "check_against_measurements": "This method missed its check: for six elements, differences between mean shifts were 0.32 V off, where 0.25 was allowed and predicting no change gives 0.44. That supports a large change's direction, and not its size. The other quantities are unchecked.", "limits": "There is no silicon channel, gate metal or fixed charge, and the layer was put at the interface by hand. The potentials have no explicit long-range electrostatics. PET-MAD's energies favour large dipoles more than r²SCAN's do, so it probably exaggerates differences between layers. The slab's free faces can set its gap. The melt's height is fixed by an assumed volume for each oxide, which the added thickness mostly repeats.", "note": "This is one small glass. Its step scatters from glass to glass by 0.6 to 1.2 V, depending on the layer, so only the mean of many is a prediction. A state's shares are as the DFT code divides it among the atoms, and another division would give other shares.", "zero_of_the_shifts": "The blank only adds HfO₂ to HfO₂, which should shift nothing, yet its vacuum step lies 0.26 ± 0.05 V from that of the stack with no layer, for an unknown cause. So the zero of these shifts is unsure by about that much, and those from the blank were mostly more negative than the measured ones.", "threshold_shift_of_all_cells_V": {"mean": -0.439, "standard_error": 0.071, "cells": 127, "mean_from_the_stack_with_no_layer": -0.179}, "r2SCAN": {"vacuum_step_hafnia_less_silica_eV": 0.35, "slab_gap_eV": 3.815, "highest_filled_state_shares": {"O": 0.96, "Si": 0.0, "Hf": 0.04, "B": 0.0, "La": 0.0}, "lowest_empty_state_shares": {"O": 0.49, "Si": 0.1, "Hf": 0.15, "B": 0.01, "La": 0.25}, "threshold_shift_V": -2.04, "largest_force_left_eV_per_angstrom": 0.102, "dopants": {"B": {"effective_coordination_number": 2.97, "oxygen_bond_angstrom": 1.371, "share_of_its_oxygens_on_Si": 0.0, "share_of_its_oxygens_on_Hf": 0.91}, "La": {"effective_coordination_number": 5.22, "oxygen_bond_angstrom": 2.417, "share_of_its_oxygens_on_Si": 0.7, "share_of_its_oxygens_on_Hf": 0.4}}, "Si_O_Si_bridges": 41, "oxygens_on_one_Si": 14, "O_O_bonds": 0}, "structure_from_the_learned_potentials": {"cell_angstrom": [10.5, 10.5, 29.0], "elements": "O O O O O O O O O Si O O Si Si O Si Si Si O O O O O O O Si O O O O O Si O O O O O O O O O O Si Si Si O Si O O O Si O O O Si Si O O Si Si Si O Si O Si Si O O Si O Si Si O Hf O O O O O O O Hf Hf O O O Hf Hf O Hf O O O Hf Hf O Hf O O O Hf O O O O O O Hf O O O O Hf O O Hf O Hf Hf O O O O Hf O Hf O O O O O Hf O Hf Hf O Hf Hf O Hf O Hf O O B B O O O La O La O O O O La B O O O O B La", "tags": "10010001001010111010110111011000110111100011001000000010111011111011000022212112122111212112221111111212121121222111112212211211122222122122212211111111111111111111", "positions_angstrom": [[2.777, 2.357, 10.241], [7.977, 2.748, 6.937], [0.426, 9.484, 7.519], [1.676, 8.599, 15.088], [2.584, 2.646, 5.809], [4.185, 0.449, 6.27], [9.515, 9.741, 5.332], [1.689, 5.971, 9.946], [2.039, 4.202, 7.836], [7.746, 1.691, 8.132], [0.926, 0.545, 10.294], [6.371, 1.012, 7.675], [2.279, 0.987, 9.556], [0.568, 9.525, 5.893], [7.375, 8.291, 11.37], [5.323, 5.022, 9.747], [1.513, 5.378, 11.483], [9.56, 9.828, 8.307], [5.862, 0.26, 10.261], [1.297, 8.131, 5.395], [8.59, 5.69, 10.353], [3.3, 10.199, 9.795], [8.597, 4.931, 5.695], [9.917, 8.889, 12.205], [7.518, 2.15, 9.676], [3.612, 3.153, 11.375], [0.085, 3.268, 6.307], [1.385, 6.7, 12.343], [5.825, 6.159, 10.756], [8.351, 9.051, 7.551], [9.152, 0.88, 8.137], [5.559, 10.349, 6.928], [3.727, 2.184, 12.657], [0.216, 4.402, 11.435], [2.138, 6.81, 7.571], [3.157, 0.455, 14.621], [9.536, 9.07, 9.752], [6.428, 1.81, 12.272], [8.594, 3.409, 12.165], [9.245, 4.48, 8.279], [2.243, 1.184, 7.962], [7.773, 6.522, 7.646], [9.105, 4.885, 11.723], [5.952, 7.504, 11.621], [9.147, 3.828, 6.771], [1.614, 5.299, 5.512], [3.033, 1.983, 14.13], [8.038, 7.598, 5.31], [1.598, 0.23, 5.56], [6.657, 4.666, 8.906], [1.607, 3.85, 6.317], [4.051, 5.562, 8.829], [10.165, 6.702, 6.675], [6.602, 9.758, 5.788], [6.982, 1.222, 10.925], [1.216, 6.734, 6.236], [10.47, 4.028, 16.641], [5.677, 7.094, 13.15], [4.851, 9.656, 9.739], [2.69, 1.112, 6.392], [6.105, 6.32, 14.579], [2.776, 4.456, 11.846], [8.71, 9.199, 11.213], [4.824, 8.448, 10.834], [2.805, 9.423, 14.193], [8.066, 5.465, 8.827], [4.92, 3.705, 10.615], [8.323, 0.286, 11.238], [8.619, 6.443, 6.274], [5.19, 9.317, 8.16], [2.451, 5.576, 8.584], [8.099, 9.102, 5.939], [5.558, 4.173, 21.873], [4.088, 7.674, 23.26], [2.792, 2.427, 23.635], [4.244, 6.114, 19.396], [5.235, 9.423, 23.686], [6.916, 5.933, 19.982], [9.055, 1.098, 13.857], [8.087, 4.175, 21.683], [9.539, 2.953, 19.078], [6.674, 5.923, 22.164], [1.424, 2.426, 22.16], [1.762, 2.647, 20.031], [5.036, 6.36, 15.98], [6.132, 0.031, 18.205], [1.425, 9.425, 22.158], [0.384, 5.886, 17.72], [10.486, 2.423, 23.687], [2.203, 0.875, 19.292], [7.097, 7.333, 17.847], [2.793, 9.428, 23.633], [2.791, 5.929, 23.634], [4.088, 0.673, 23.263], [8.162, 4.187, 19.595], [7.037, 4.197, 17.888], [2.964, 4.383, 19.56], [4.033, 1.366, 18.95], [2.113, 7.372, 17.68], [1.458, 2.49, 14.133], [1.968, 3.691, 16.021], [2.838, 7.675, 21.676], [1.694, 1.968, 17.291], [5.233, 5.923, 23.686], [9.092, 1.165, 16.168], [8.042, 5.926, 23.64], [4.554, 3.94, 18.322], [8.117, 8.374, 16.361], [0.308, 4.176, 21.874], [6.696, 9.098, 19.972], [0.309, 7.676, 21.873], [10.486, 9.425, 23.686], [9.339, 7.675, 23.266], [9.875, 7.042, 16.496], [6.79, 2.62, 19.996], [5.8, 5.765, 18.129], [2.009, 9.46, 19.968], [3.045, 7.195, 15.876], [4.087, 4.173, 23.264], [8.088, 0.675, 21.681], [8.875, 9.242, 18.062], [8.044, 2.427, 23.641], [8.089, 7.674, 21.682], [10.214, 2.092, 17.494], [1.683, 5.984, 19.961], [6.675, 2.425, 22.166], [4.573, 8.804, 18.873], [9.788, 9.047, 20.087], [9.416, 5.954, 19.102], [2.838, 0.675, 21.677], [5.56, 0.675, 21.874], [9.34, 0.674, 23.264], [0.309, 0.675, 21.87], [1.423, 5.927, 22.16], [2.953, 7.731, 19.539], [5.234, 2.424, 23.69], [6.676, 9.425, 22.163], [5.674, 2.299, 18.391], [5.562, 7.674, 21.873], [9.338, 4.174, 23.267], [8.044, 9.427, 23.639], [8.259, 7.728, 19.579], [2.835, 4.175, 21.679], [10.485, 5.925, 23.688], [9.175, 0.385, 15.028], [5.757, 9.428, 19.019], [9.296, 9.522, 15.085], [2.29, 9.529, 12.672], [6.306, 4.76, 14.291], [10.29, 7.352, 14.118], [6.244, 1.59, 16.52], [10.389, 1.868, 12.243], [7.455, 7.086, 15.018], [2.122, 4.672, 17.779], [9.068, 5.917, 12.91], [6.697, 9.764, 16.01], [1.454, 8.643, 10.892], [9.81, 9.769, 18.955], [3.691, 2.97, 15.227], [0.117, 0.342, 18.636], [4.028, 8.47, 14.642], [1.94, 5.664, 15.315], [6.355, 0.248, 16.824], [7.04, 2.687, 14.22]]}, "structure_after_r2SCAN": {"cell_angstrom": [10.5, 10.5, 29.0], "elements": "O O O O O O O O O Si O O Si Si O Si Si Si O O O O O O O Si O O O O O Si O O O O O O O O O O Si Si Si O Si O O O Si O O O Si Si O O Si Si Si O Si O Si Si O O Si O Si Si O Hf O O O O O O O Hf Hf O O O Hf Hf O Hf O O O Hf Hf O Hf O O O Hf O O O O O O Hf O O O O Hf O O Hf O Hf Hf O O O O Hf O Hf O O O O O Hf O Hf Hf O Hf Hf O Hf O Hf O O B B O O O La O La O O O O La B O O O O B La", "tags": "10010001001010111010110111011000110111100011001000000010111011111011000022212112122111212112221111111212121121222111112212211211122222122122212211111111111111111111", "positions_angstrom": [[2.654, 2.37, 10.359], [7.977, 2.748, 6.937], [0.426, 9.484, 7.519], [1.498, 8.994, 14.837], [2.584, 2.646, 5.809], [4.185, 0.449, 6.27], [9.515, 9.741, 5.332], [1.671, 6.057, 9.903], [2.039, 4.202, 7.836], [7.746, 1.691, 8.132], [0.814, 0.585, 10.132], [6.371, 1.012, 7.675], [2.236, 1.025, 9.552], [0.568, 9.525, 5.893], [7.304, 8.311, 11.279], [5.318, 5.025, 9.742], [1.531, 5.537, 11.461], [9.56, 9.828, 8.307], [5.764, 0.33, 10.276], [1.297, 8.131, 5.395], [8.61, 5.847, 10.297], [3.252, 10.243, 9.771], [8.597, 4.931, 5.695], [9.824, 8.923, 12.197], [7.488, 2.172, 9.653], [3.586, 3.246, 11.38], [0.085, 3.268, 6.307], [1.386, 6.87, 12.304], [5.79, 6.144, 10.79], [8.351, 9.051, 7.551], [9.152, 0.88, 8.137], [5.559, 10.349, 6.928], [3.744, 2.438, 12.753], [0.219, 4.589, 11.422], [2.138, 6.81, 7.571], [2.821, 0.906, 14.699], [9.508, 9.068, 9.744], [6.413, 1.94, 12.236], [8.556, 3.568, 11.959], [9.245, 4.48, 8.279], [2.243, 1.184, 7.962], [7.773, 6.522, 7.646], [9.101, 5.047, 11.668], [5.873, 7.561, 11.553], [9.147, 3.828, 6.771], [1.614, 5.299, 5.512], [2.874, 2.419, 14.151], [8.038, 7.598, 5.31], [1.598, 0.23, 5.56], [6.657, 4.666, 8.906], [1.607, 3.85, 6.317], [4.051, 5.562, 8.829], [10.165, 6.702, 6.675], [6.602, 9.758, 5.788], [6.929, 1.273, 10.918], [1.216, 6.734, 6.236], [10.265, 4.672, 16.36], [5.5, 7.315, 13.084], [4.802, 9.706, 9.715], [2.69, 1.112, 6.392], [6.046, 6.69, 14.532], [2.814, 4.622, 11.751], [8.639, 9.226, 11.179], [4.743, 8.445, 10.73], [2.61, 9.929, 14.053], [8.066, 5.465, 8.827], [4.886, 3.676, 10.536], [8.235, 0.294, 11.188], [8.619, 6.443, 6.274], [5.19, 9.317, 8.16], [2.451, 5.576, 8.584], [8.099, 9.102, 5.939], [5.308, 4.933, 21.649], [3.838, 8.433, 23.036], [2.543, 3.186, 23.411], [3.994, 6.846, 19.212], [4.985, 10.183, 23.462], [6.668, 6.658, 19.782], [9.126, 1.434, 13.617], [7.838, 4.934, 21.459], [9.364, 3.766, 18.816], [6.425, 6.683, 21.94], [1.174, 3.186, 21.936], [1.556, 3.39, 19.811], [4.923, 6.877, 15.84], [5.914, 0.724, 17.94], [1.175, 10.185, 21.934], [0.206, 6.528, 17.708], [10.236, 3.183, 23.463], [1.982, 1.624, 19.053], [6.858, 8.043, 17.651], [2.544, 10.188, 23.409], [2.542, 6.689, 23.41], [3.838, 1.433, 23.039], [7.938, 4.914, 19.396], [6.833, 4.921, 17.69], [2.768, 5.104, 19.372], [3.814, 2.087, 18.687], [1.941, 8.003, 17.457], [1.345, 2.996, 13.925], [1.751, 4.312, 15.84], [2.588, 8.435, 21.452], [1.425, 2.619, 17.118], [4.983, 6.682, 23.462], [8.916, 1.793, 15.872], [7.793, 6.686, 23.416], [4.368, 4.656, 18.19], [7.919, 8.998, 16.17], [0.058, 4.935, 21.65], [6.444, 9.836, 19.746], [0.059, 8.435, 21.649], [10.237, 10.185, 23.462], [9.089, 8.434, 23.042], [9.684, 7.646, 16.474], [6.561, 3.33, 19.762], [5.582, 6.464, 17.979], [1.782, 10.202, 19.71], [2.918, 7.731, 15.689], [3.837, 4.932, 23.04], [7.838, 1.434, 21.457], [8.615, 9.953, 17.842], [7.794, 3.186, 23.417], [7.84, 8.433, 21.458], [9.954, 2.775, 17.266], [1.415, 6.708, 19.702], [6.426, 3.185, 21.942], [4.348, 9.513, 18.597], [9.56, 9.761, 19.862], [9.172, 6.67, 19.011], [2.588, 1.435, 21.453], [5.31, 1.435, 21.65], [9.091, 1.433, 23.04], [0.06, 1.434, 21.646], [1.173, 6.686, 21.936], [2.734, 8.487, 19.309], [4.985, 3.184, 23.466], [6.426, 10.184, 21.939], [5.472, 3.006, 18.144], [5.312, 8.434, 21.649], [9.088, 4.934, 23.043], [7.794, 10.187, 23.415], [8.021, 8.459, 19.38], [2.586, 4.935, 21.455], [10.235, 6.685, 23.464], [9.143, 0.859, 14.856], [5.53, 10.141, 18.766], [9.262, 10.023, 15.026], [2.148, 10.128, 12.519], [6.315, 5.128, 14.351], [10.151, 7.51, 14.149], [6.134, 2.282, 16.285], [10.46, 2.085, 12.029], [7.363, 7.588, 14.853], [1.912, 5.31, 17.583], [8.997, 6.01, 12.904], [6.57, 10.458, 15.754], [1.392, 8.777, 10.93], [9.555, 10.485, 18.731], [3.477, 3.443, 15.235], [-0.172, 1.08, 18.433], [3.88, 9.014, 14.458], [1.835, 6.22, 15.062], [6.208, 0.935, 16.582], [7.144, 3.063, 14.052]]}, "run_times": ["melt and quench of 2 cells with the learned potential PET-MAD, 64 runs (164 atoms): 2,577 to 6,967 s each on 4 vCPUs (AMD EPYC, Intel Xeon).", "r²SCAN relaxation, 128 runs (164 atoms): 108 to 1,309 s each on 16 vCPUs (AMD EPYC, Intel Xeon).", "HSE06 single point, 4 runs (164 atoms): 462 to 639 s each on 16 vCPUs (AMD EPYC)."]}